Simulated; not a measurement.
{"formula": "Sr3Pd2Al9", "space_group": "Immm", "property": "electric field gradients and quadrupole couplings", "method": {"name": "r²SCAN", "program": "our DFT code", "known_error": "In our tests on 74 crystals, 83 quadrupole couplings of various elements lay typically 10% from the measured ones, and within 25% four times in five, though small ones can be far off."}, "notes": ["The gradients are for atoms at rest. Vzz is the tensor's principal value of largest size. A coupling is the size of eQVzz/h, for the isotope's tabulated quadrupole moment Q (Stone, IAEA, INDC(NDS)-0833, 2021). A site's number counts its element's sites in the structure's order.", "The gradient at Pd is what is left of large parts that cancel. In our repeats of gradients over 0.3 × 10²¹ V/m² that passed our other checks, our DFT code's and VASP's sizes differed by over a quarter at 3 of 36 sites of Pd and 12 of 55 of Pt."], "caution": "Some of these results are doubtful; see the notes after them.", "structure": {"cell": {"a": 4.453, "b": 10.328, "c": 12.844}, "sites": [["Sr", "2a", 0, 0, 0], ["Sr", "4i", 0, 0, 0.3085], ["Pd", "4h", 0, 0.2185, 0.5], ["Al", "2d", 0.5, 0, 0.5], ["Al", "8l", 0, 0.283, 0.1174], ["Al", "8l", 0, 0.3507, 0.3303]], "relaxed_in": "r²SCAN", "starting_structure": "a calculated one from the Alexandria database"}, "values": {"sites": {"Sr1": {"Vzz_1e21_V_per_m2": 3.52, "asymmetry": 0.77, "isotope": "87Sr", "quadrupole_coupling_size_MHz": 25.9, "highest_NQR_line_MHz": 4.11}, "Sr2": {"Vzz_1e21_V_per_m2": 1.28, "asymmetry": 0.28, "isotope": "87Sr", "quadrupole_coupling_size_MHz": 9.41, "highest_NQR_line_MHz": 1.56}, "Pd": {"Vzz_1e21_V_per_m2": 4.33, "asymmetry": 0.44, "isotope": "105Pd", "quadrupole_coupling_size_MHz": 69.1, "highest_NQR_line_MHz": 20.0}, "Al1": {"Vzz_1e21_V_per_m2": 1.73, "asymmetry": 0.96, "Vzz_axis": "along a", "isotope": "27Al", "quadrupole_coupling_size_MHz": 6.13, "highest_NQR_line_MHz": 1.63}, "Al2": {"Vzz_1e21_V_per_m2": 1.24, "asymmetry": 0.65, "Vzz_axis": "at 57° to its shortest bond (to Pd)", "isotope": "27Al", "quadrupole_coupling_size_MHz": 4.41, "highest_NQR_line_MHz": 1.24}, "Al3": {"Vzz_1e21_V_per_m2": 2.12, "asymmetry": 0.91, "Vzz_axis": "at 89° to its shortest bond (to Pd)", "isotope": "27Al", "quadrupole_coupling_size_MHz": 7.51, "highest_NQR_line_MHz": 2.02}}}, "ground_state": {"method": "r²SCAN", "program": "our DFT code", "energy_above_hull_meV_per_atom": 67, "magnetic_order": "none"}, "notes_on_the_results": {"notes": ["By Löwdin's projections, Al1's p orbital along the axis of Vzz holds 0.75 electrons, and the two across it 0.73 each on average; Al2's p orbital along the axis of Vzz holds 0.69 electrons, and the two across it 0.79 each on average; Al3's p orbital along the axis of Vzz holds 0.65 electrons, and the two across it 0.75 each on average. These counts move charge from anions to cations, so they compare only between sites with like neighbours, and to about 0.03 electron. In our tests an imbalance of under 0.2 electron followed the gradient poorly.", "At Sr1, Sr2 and Pd, a coarser mesh of k-points may change the gradient by up to a quarter, or by 0.04 × 10²¹ V/m² where it is small.", "Where the asymmetry is near 1, Vzz's sign and axis say little."]}, "run_times": {"this_property": ["Our DFT code, r²SCAN single point with electric field gradients, 2 runs (14 atoms): 7 s (288 k-points) and 16 s (675 k-points) on 16 vCPUs (AMD EPYC).", "Our DFT code, r²SCAN single point (14 atoms, 288 k-points): 10 s on 16 vCPUs (AMD EPYC).", "Together these used 8.8 vCPU-minutes."]}}